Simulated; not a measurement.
{"formula": "Ba2SeS", "space_group": "R-3m", "property": "point defect", "of": {"defect": "Eu on Ba's site"}, "method": {"name": "r²SCAN+rVV10 supercell at one k-point, searched from several starting structures in PBEsol, corrected for its size, and set against HSE06's band edges", "program": "VASP 6.6.1, with our DFT code for the band edges and the permittivity, and pydefect 0.10.1 for the correction", "known_error": "Levels of a 4f shell weren't checked against measurement, but in r²SCAN Eu's lay 1.1 and 2.9 eV nearer the valence band, in two crystals, than an empirical model of spectra puts them; formation energies were 0.5 eV off for Schottky and Frenkel pairs, nearly all in halides, and a like calculation of neutral oxygen vacancies was 0.8 eV off."}, "notes": ["Charges from +3 to −1 were calculated, in a supercell of 48 atoms whose images lie 12.2 Å apart. There, at one mean-value k-point, away from Γ, VASP relaxed 17 defect structures with PBEsol, and then, with r²SCAN+rVV10, the best at each charge that the defect held. A relaxation stops, often at its first step in the second functional, once it is predicted to gain under 4 meV more in the first or 8 meV in the second, and that gain is counted. One that runs out of steps may have up to 50 meV left. The size correction (after Kumagai and Oba) uses a static permittivity of 12.3 to 12.4 by axis.", "Where Eu has a partly filled d or f shell, its levels are less sure, since r²SCAN misplaces such a shell. Spin–orbit coupling is left out, though it is strong in the f shell of Eu.", "The remaining notes are on the crystal's structure and ground state.", "The gap in r²SCAN+rVV10 is typically 20 to 30% too narrow, by our tests."], "values": {"host_band_gap_eV": 2.9, "stable_charges": [1, 0], "transition_levels": [{"charges": "+1/0", "above_valence_band_eV": 1.09, "below_conduction_band_eV": 1.81}], "formation_energy_with_fermi_level_at_valence_band_top_eV": {"+2": -0.55, "+1": -0.89, "0": 0.2}, "formation_energy_with_fermi_level_in_mid_gap_eV": 0.2, "growth_for_these_energies": {"favours_the_defect": "most", "chemical_potentials_from_elements_at_0_K_eV": {"Eu": -0.09, "Ba": 0.0}, "in_equilibrium_with": ["solid BaS from the Materials Project", "solid EuS from the Materials Project"]}, "unpaired_electrons": {"+1": 6, "0": 7}, "capture_of_a_carrier": {"charge_before": 1, "captures": "electron", "zero_phonon_line_eV": 1.81, "relaxation_energy_eV": 0.4, "mean_phonon_energy_meV": 20, "huang_rhys_factor": 20.1, "classical_barrier_to_nonradiative_capture_eV": 1.25, "emission_peak_if_radiative_eV": 1.41, "emission_width_at_300_K_eV": 0.35}}, "structure": {"cell": {"a": 4.595, "c": 22.526}, "sites": [["Ba", "6c", 0, 0, 0.2473], ["Se", "3a", 0, 0, 0], ["S", "3b", 0, 0, 0.5]], "relaxed_in": "r²SCAN+rVV10", "starting_structure": "a calculated one from the Alexandria database"}, "ground_state": {"method": "r²SCAN+rVV10", "program": "our DFT code", "energy_above_hull_meV_per_atom": 4, "magnetic_order": "none"}, "notes_on_the_results": {"notes": ["Aligned by the mean electrostatic potential, HSE06's valence-band top lies 0.35 eV below r²SCAN+rVV10's, and its conduction-band bottom 0.28 eV above r²SCAN+rVV10's, whose gap is 2.27 eV with the supercell's settings. Unless it is said below, a deep level stays put while those edges move, so its depth changes by that edge's shift.", "At a charge of +1, with six unpaired electrons and 95% of the atoms' spin on one Eu, it has 3 S at 2.94 to 2.97 Å and 3 Se at 3.07 Å, where Ba had 3 S at 3.21 Å and 3 Se at 3.29 Å. At a charge of 0, with seven unpaired electrons and 98% of the atoms' spin on one Eu, it has 3 S at 3.06 Å and 3 Se at 3.17 Å, where Ba had 3 S at 3.21 Å and 3 Se at 3.29 Å.", "These energies put the crystal 4 meV per atom above its competing phases of other formulas, which is within the functional's error, so it is taken as level with them, which narrows the chemical potentials' range or fixes them.", "At a charge of +1 the defect can capture an electron from the conduction-band bottom, which frees 1.81 eV. The atoms then move, by 2.2 amu^½ Å in mass-weighted distance, and give 0.40 eV to phonons, so the emission peaks at 1.41 eV. Of that relaxation, 0.20 eV is the correction for the cell's size, mostly for the ions' polarisation beyond it. The motion and its forces are only those within the cell. By the forces that set off that motion, the phonons' mean energy is 20 meV, and so the Huang–Rhys factor is 20. That makes the band 0.21 eV wide at half its height in the cold, and 0.35 eV at 300 K. The two states' parabolas cross 1.2 eV up, which is the classical barrier to capture without light. Any error in HSE06's gap passes into these energies. Stiff modes rule the phonons' mean energy, so the Huang–Rhys factor is a lower bound. This isn't the light of a transition within Eu's own d or f shells, which wasn't calculated. In our tests in GaN, this method's emission peaks were 0.15 to 0.9 eV too low.", "With the Fermi level less than 0.89 eV above the valence-band top its energy is below zero, so it would form until it had pushed the Fermi level back.", "At a charge of +2, where it isn't stable, the last carriers may be the band's own, which only so small a cell holds near the defect. Each charge's spin was set by Hund's rule. Only the nearest neighbours are listed, so longer bonds may be left out. HSE06 often makes so wide a gap too narrow, by a few tenths of an eV or, in the widest, by over 2 eV, so levels may lie further from one edge or both than is given, and one just inside the true gap may be missed. The edges' error also passes into the formation energies of charged states, and of those with a shallow or localised carrier."]}, "run_times": {"this_property": ["Our DFT code, r²SCAN single point, 2 runs (4 atoms): 4 s (64 k-points) and 5 s (256 k-points) on 4 vCPUs (AMD EPYC).", "Our DFT code, r²SCAN single point with band energies, 2 runs (4 atoms, 64 k-points): 5 s (bands at 9 k-points) and 6 s (bands at 48 k-points) on 4 vCPUs (AMD EPYC).", "Our DFT code, HSE06 single point (4 atoms, 64 k-points): 10 s on 16 vCPUs (Intel Xeon).", "Our DFT code, r²SCAN single point with band energies (4 atoms, 196 k-points, bands at 4 k-points): 10 s on 4 vCPUs (Intel Xeon).", "Our DFT code, r²SCAN DFPT Γ-point phonons, permittivity and Born charges with their ground state (4 atoms, 108 k-points, further k-points of its own for the field's response): 57 s on 4 vCPUs (Intel Xeon).", "pydefect, finite-size charge corrections, 21 runs: 1 to 3 s each on 4 vCPUs, summing to 44 s.", "Its runs, timed or not, include those on the perfect crystal, and any on an element, but not those behind its hull of competing phases."]}}